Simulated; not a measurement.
{"material": "amorphous SiO₂/largely crystalline HfO₂ with an oxide layer of 75% Sr and 25% Tc", "family": "dipole layers between amorphous silica and largely crystalline hafnia", "design": {"dopant": "Tc", "codopant": "Sr", "share": 75}, "added_cations_1e14_per_cm2": {"Sr": 5.44, "Tc": 1.81}, "method": "Learned potentials made this structure. NEP89 quenched the two films, and PET-MAD relaxed them, and then, with every mass set to 25 u, melted the middle of the stack at 5000 K, held it at 3200 K for 4.5 ps, cooled it to 1400 K in 9 ps and then to 100 K, and relaxed it. r²SCAN at 500 eV (PAW, Γ point, dipole correction) then relaxed it for up to 12 steps, towards 0.12 eV/Å. Atoms tagged 0 stayed where the potentials put them, and those tagged 2 moved as one body. The undoped stacks' and crystalline oxides' values were calculated beforehand in the DFT code, with the same PAW files. A threshold shift is the vacuum step of a blank, which is the same stack with a layer of HfO₂, less this stack's. In trials with Tc alone, no chain of bonds joined the silica to the hafnia in 8 of 11 cells. The shift of such a cell is that of two separate faces with the oxide between them, and not of a bonded gate stack.", "check_against_measurements": "This method missed its check: for six elements, differences between mean shifts were 0.32 V off, where 0.25 was allowed and predicting no change gives 0.44. That supports a large change's direction, and not its size. The other quantities are unchecked. Measured with Sr alone, in other stacks: the most negative of five caps of unknown dose (Kirsch et al., Applied Physics Letters, 2008), whose shifts were 0.25 to 0.6 V in size (Sivasubramani et al., VLSI Symposium 2007). No measured shift was compared for Tc.", "limits": "There is no silicon channel, gate metal or fixed charge, and the layer was put at the interface by hand. The potentials have no explicit long-range electrostatics. PET-MAD's energies favour large dipoles more than r²SCAN's do, so it probably exaggerates differences between layers. The slab's free faces can set its gap. The melt's height is fixed by an assumed volume for each oxide, which the added thickness mostly repeats.", "note": "This is one small glass. Its step scatters from glass to glass by 0.6 to 1.2 V, depending on the layer, so only the mean of many is a prediction. A state's shares are as the DFT code divides it among the atoms, and another division would give other shares.", "zero_of_the_shifts": "The blank only adds HfO₂ to HfO₂, which should shift nothing, yet its vacuum step lies 0.26 ± 0.05 V from that of the stack with no layer, for an unknown cause. So the zero of these shifts is unsure by about that much, and those from the blank were mostly more negative than the measured ones.", "threshold_shift_of_all_cells_V": {"mean": -0.883, "standard_error": 0.09, "cells": 110, "mean_from_the_stack_with_no_layer": -0.602}, "r2SCAN": {"vacuum_step_hafnia_less_silica_eV": -1.518, "slab_gap_eV": 0.872, "highest_filled_state_shares": {"O": 0.95, "Si": 0.0, "Hf": 0.05, "Sr": 0.0, "Tc": 0.0}, "lowest_empty_state_shares": {"O": 0.49, "Si": 0.01, "Hf": 0.01, "Sr": 0.01, "Tc": 0.49}, "threshold_shift_V": -0.162, "largest_force_left_eV_per_angstrom": 0.569, "dopants": {"Sr": {"effective_coordination_number": 5.48, "oxygen_bond_angstrom": 2.555, "share_of_its_oxygens_on_Si": 0.64, "share_of_its_oxygens_on_Hf": 0.28}, "Tc": {"effective_coordination_number": 4.01, "oxygen_bond_angstrom": 1.729, "share_of_its_oxygens_on_Si": 0.33, "share_of_its_oxygens_on_Hf": 0.11}}, "Si_O_Si_bridges": 40, "oxygens_on_one_Si": 16, "O_O_bonds": 0}, "structure_from_the_learned_potentials": {"cell_angstrom": [10.5, 10.5, 30.0], "elements": "O O Si O O Si O Si Si O O O Si O O O O O O O O O O Si O O O O O Si Si O Si Si O O O O Si O O O O Si Si O Si Si Si O O Si Si O Si O O O Si O O O Si O Si O O Si O O O Si O O Hf O O O Hf O Hf O O O O O O Hf O O Hf O O O O O Hf O Hf O Hf O Hf O Hf Hf O Hf Hf Hf O Hf O O Hf O O Hf O Hf O Hf O O O O O O O O Hf Hf O Hf O O O O Hf O Hf O O O Sr O O O Sr O Tc Sr O O Sr O O O Sr O Tc O Sr O O", "tags": "101110010000011110111100011001100101111000100010100000101101001000011010121221211211122112111121122211222212222121212122112212211112111222211212111111111111111111111", "positions_angstrom": [[6.331, 8.202, 13.194], [4.267, 9.809, 8.792], [0.868, 0.536, 11.527], [3.353, 3.864, 14.496], [0.305, 1.868, 10.694], [1.011, 0.326, 6.745], [6.202, 9.382, 6.871], [6.846, 2.54, 11.103], [4.406, 6.244, 7.213], [1.91, 1.123, 5.643], [3.037, 5.492, 7.604], [6.726, 3.792, 5.184], [10.164, 8.204, 6.632], [1.119, 6.453, 9.975], [9.862, 0.01, 12.016], [6.921, 9.044, 15.641], [10.153, 4.291, 10.321], [7.624, 4.59, 7.602], [1.626, 9.987, 10.454], [7.278, 0.878, 10.994], [5.389, 4.189, 16.339], [3.406, 1.266, 10.122], [8.337, 10.475, 7.862], [10.288, 6.881, 9.173], [7.386, 8.302, 8.91], [2.031, 4.016, 9.388], [6.553, 6.828, 11.042], [5.408, 3.419, 7.465], [9.9, 5.67, 8.167], [3.019, 6.973, 17.071], [6.455, 9.498, 14.151], [10.489, 1.35, 7.45], [3.357, 1.663, 6.17], [1.167, 4.888, 10.474], [8.288, 2.269, 6.53], [1.737, 4.819, 11.953], [3.403, 9.73, 19.413], [8.924, 4.079, 17.172], [7.722, 7.756, 10.39], [9.252, 4.658, 5.68], [2.946, 2.609, 7.451], [0.332, 9.541, 6.019], [7.608, 10.47, 13.466], [2.288, 4.052, 7.779], [7.985, 3.82, 6.212], [8.599, 2.178, 9.166], [9.521, 2.821, 10.426], [4.647, 9.438, 7.251], [2.761, 0.048, 9.338], [0.233, 6.815, 5.997], [1.908, 10.267, 7.969], [6.268, 4.406, 8.455], [8.918, 1.454, 7.768], [4.84, 5.424, 5.848], [3.83, 4.054, 16.004], [10.433, 8.205, 8.246], [3.171, 2.822, 16.993], [6.442, 3.607, 9.86], [7.622, 9.087, 7.525], [9.118, 6.978, 10.279], [4.16, 0.255, 6.398], [5.475, 5.844, 8.422], [8.252, 10.428, 11.962], [4.175, 7.852, 7.004], [10.364, 5.351, 6.635], [8.543, 8.26, 6.472], [1.026, 4.237, 6.778], [1.645, 2.514, 17.432], [10.05, 5.367, 14.85], [4.233, 2.712, 5.254], [8.353, 3.024, 11.564], [5.255, 3.833, 5.869], [8.214, 7.628, 20.846], [6.828, 0.787, 24.756], [7.08, 2.693, 20.705], [6.831, 4.287, 24.766], [1.577, 0.785, 24.757], [8.539, 10.021, 19.684], [2.873, 9.528, 24.388], [2.994, 7.73, 20.968], [6.902, 5.923, 20.624], [9.598, 2.535, 22.997], [6.189, 2.36, 18.992], [1.017, 3.212, 18.79], [0.834, 3.182, 16.101], [9.27, 7.787, 24.809], [6.876, 6.034, 22.804], [4.89, 0.782, 19.198], [8.266, 4.333, 20.985], [6.873, 9.537, 22.799], [1.801, 6.114, 20.585], [0.77, 0.804, 20.842], [5.998, 9.301, 19.115], [5.683, 7.789, 21.193], [6.877, 2.544, 22.802], [5.461, 0.435, 17.268], [9.615, 4.332, 19.496], [1.625, 6.031, 22.804], [2.875, 2.531, 24.39], [6.829, 7.788, 24.758], [7.095, 9.319, 20.813], [0.406, 4.303, 21.132], [8.124, 9.534, 24.383], [4.345, 9.53, 22.997], [0.211, 0.785, 23.283], [8.126, 2.533, 24.387], [8.644, 0.665, 17.311], [8.125, 6.034, 24.389], [2.874, 6.029, 24.392], [0.21, 7.784, 23.283], [4.018, 7.781, 24.814], [7.301, 9.723, 17.457], [4.023, 4.279, 24.816], [0.421, 9.271, 19.03], [5.459, 7.781, 23.286], [0.272, 6.049, 19.178], [4.348, 6.032, 23.004], [10.003, 0.692, 18.861], [1.577, 7.781, 24.759], [0.214, 4.284, 23.287], [5.799, 4.213, 21.183], [1.723, 9.412, 20.582], [9.27, 0.782, 24.808], [9.596, 9.535, 22.991], [5.621, 6.243, 19.14], [4.018, 0.776, 24.81], [1.628, 2.541, 22.803], [8.267, 5.811, 19.028], [2.954, 4.532, 20.699], [5.998, 0.731, 21.064], [4.409, 7.823, 19.447], [5.464, 4.284, 23.291], [4.074, 7.13, 13.218], [1.985, 2.849, 20.7], [4.465, 7.767, 17.24], [4.35, 2.534, 23.003], [1.623, 9.532, 22.8], [9.273, 4.282, 24.81], [5.459, 0.782, 23.284], [0.429, 7.81, 21.136], [9.537, 7.665, 19.324], [1.58, 4.284, 24.765], [8.362, 8.082, 17.751], [9.598, 6.034, 23.0], [6.598, 6.311, 16.913], [4.893, 5.131, 11.865], [1.909, 0.899, 12.669], [1.183, 0.988, 17.553], [3.452, 9.943, 15.945], [7.911, 9.002, 11.341], [5.592, 6.455, 12.675], [6.812, 2.371, 16.61], [8.782, 2.828, 14.734], [8.975, 2.322, 19.628], [2.074, 5.965, 14.064], [2.154, 7.813, 16.028], [5.036, 10.254, 14.164], [3.378, 1.843, 19.831], [3.236, 2.937, 12.141], [6.408, 5.691, 13.961], [9.752, 3.881, 15.63], [2.693, 6.826, 18.684], [4.837, 0.038, 11.663], [3.078, 5.454, 16.47], [5.583, 2.395, 12.043]]}, "structure_after_r2SCAN": {"cell_angstrom": [10.5, 10.5, 30.0], "elements": "O O Si O O Si O Si Si O O O Si O O O O O O O O O O Si O O O O O Si Si O Si Si O O O O Si O O O O Si Si O Si Si Si O O Si Si O Si O O O Si O O O Si O Si O O Si O O O Si O O Hf O O O Hf O Hf O O O O O O Hf O O Hf O O O O O Hf O Hf O Hf O Hf O Hf Hf O Hf Hf Hf O Hf O O Hf O O Hf O Hf O Hf O O O O O O O O Hf Hf O Hf O O O O Hf O Hf O O O Sr O O O Sr O Tc Sr O O Sr O O O Sr O Tc O Sr O O", "tags": "101110010000011110111100011001100101111000100010100000101101001000011010121221211211122112111121122211222212222121212122112212211112111222211212111111111111111111111", "positions_angstrom": [[5.815, 8.571, 12.73], [4.267, 9.809, 8.792], [0.872, 0.535, 11.545], [3.108, 3.888, 14.158], [0.312, 1.865, 10.703], [1.011, 0.326, 6.745], [6.202, 9.382, 6.871], [6.879, 2.586, 11.128], [4.406, 6.244, 7.213], [1.91, 1.123, 5.643], [3.037, 5.492, 7.604], [6.726, 3.792, 5.184], [10.164, 8.204, 6.632], [1.131, 6.449, 9.943], [9.86, 0.039, 12.058], [6.592, 8.852, 15.316], [10.13, 4.281, 10.224], [7.624, 4.59, 7.602], [1.626, 9.995, 10.459], [7.296, 0.904, 10.992], [5.175, 4.077, 15.894], [3.378, 1.302, 10.056], [8.337, 10.475, 7.862], [10.288, 6.881, 9.173], [7.386, 8.302, 8.91], [2.038, 3.997, 9.379], [6.54, 6.85, 10.988], [5.408, 3.419, 7.465], [9.9, 5.67, 8.167], [2.771, 6.992, 16.695], [6.224, 9.558, 13.931], [10.489, 1.35, 7.45], [3.357, 1.663, 6.17], [1.13, 4.876, 10.408], [8.288, 2.269, 6.53], [1.641, 4.757, 11.884], [3.141, 9.696, 19.061], [8.706, 4.037, 16.737], [7.736, 7.759, 10.377], [9.252, 4.658, 5.68], [2.946, 2.609, 7.451], [0.332, 9.541, 6.019], [7.554, 10.443, 13.431], [2.288, 4.052, 7.779], [7.985, 3.82, 6.212], [8.599, 2.178, 9.166], [9.532, 2.816, 10.401], [4.647, 9.438, 7.251], [2.75, 0.042, 9.328], [0.233, 6.815, 5.997], [1.908, 10.267, 7.969], [6.268, 4.406, 8.455], [8.918, 1.454, 7.768], [4.84, 5.424, 5.848], [3.599, 4.061, 15.653], [10.433, 8.205, 8.246], [2.912, 2.817, 16.576], [6.431, 3.603, 9.869], [7.622, 9.087, 7.525], [9.124, 6.959, 10.288], [4.16, 0.255, 6.398], [5.475, 5.844, 8.422], [8.255, 10.432, 11.952], [4.175, 7.852, 7.004], [10.364, 5.351, 6.635], [8.543, 8.26, 6.472], [1.026, 4.237, 6.778], [1.437, 2.378, 17.039], [9.811, 5.205, 14.45], [4.233, 2.712, 5.254], [8.391, 3.051, 11.556], [5.255, 3.833, 5.869], [7.966, 7.587, 20.344], [6.604, 0.711, 24.295], [6.809, 2.602, 20.218], [6.608, 4.21, 24.305], [1.353, 0.709, 24.296], [8.211, 10.056, 19.177], [2.649, 9.451, 23.927], [2.747, 7.647, 20.569], [6.648, 5.851, 20.172], [9.374, 2.459, 22.536], [5.941, 2.265, 18.513], [0.694, 3.077, 18.313], [0.552, 2.998, 15.654], [9.046, 7.711, 24.348], [6.652, 5.957, 22.343], [4.621, 0.773, 18.708], [8.008, 4.261, 20.537], [6.649, 9.46, 22.338], [1.565, 6.036, 20.141], [0.537, 0.735, 20.406], [5.724, 9.268, 18.682], [5.452, 7.743, 20.746], [6.654, 2.467, 22.341], [5.121, 0.338, 16.804], [9.344, 4.244, 19.077], [1.401, 5.955, 22.343], [2.651, 2.454, 23.929], [6.605, 7.712, 24.297], [6.841, 9.269, 20.354], [0.166, 4.205, 20.672], [7.901, 9.457, 23.922], [4.121, 9.453, 22.536], [-0.013, 0.708, 22.822], [7.902, 2.457, 23.926], [8.406, 0.612, 16.787], [7.902, 5.958, 23.928], [2.65, 5.952, 23.931], [-0.014, 7.708, 22.822], [3.794, 7.705, 24.354], [7.05, 9.699, 17.086], [3.799, 4.203, 24.355], [0.115, 9.224, 18.592], [5.235, 7.705, 22.826], [0.023, 5.934, 18.716], [4.124, 5.955, 22.543], [9.718, 0.636, 18.354], [1.353, 7.704, 24.298], [-0.01, 4.208, 22.826], [5.55, 4.138, 20.715], [1.453, 9.339, 20.137], [9.046, 0.705, 24.347], [9.373, 9.459, 22.53], [5.329, 6.188, 18.732], [3.794, 0.7, 24.349], [1.404, 2.464, 22.342], [8.0, 5.726, 18.561], [2.69, 4.437, 20.21], [5.705, 0.681, 20.62], [4.149, 7.805, 19.046], [5.24, 4.207, 22.83], [3.773, 7.156, 12.888], [1.72, 2.758, 20.239], [4.204, 7.759, 16.856], [4.126, 2.457, 22.542], [1.4, 9.456, 22.34], [9.049, 4.206, 24.349], [5.235, 0.705, 22.824], [0.172, 7.715, 20.665], [9.31, 7.564, 18.864], [1.357, 4.207, 24.304], [8.115, 8.053, 17.332], [9.374, 5.958, 22.539], [6.329, 6.22, 16.558], [4.83, 5.137, 11.714], [1.891, 0.863, 12.715], [1.005, 0.849, 17.053], [3.013, 10.02, 15.455], [7.993, 8.99, 11.336], [5.342, 6.573, 12.455], [6.149, 1.963, 15.249], [8.522, 2.75, 14.304], [8.721, 2.248, 19.178], [1.766, 6.008, 13.837], [1.879, 7.798, 15.644], [5.034, 10.645, 14.056], [3.025, 1.825, 19.162], [3.221, 2.97, 11.921], [6.196, 6.087, 13.842], [9.503, 3.737, 15.252], [2.388, 6.856, 18.282], [4.902, 0.1, 11.478], [2.87, 5.458, 16.132], [5.682, 2.468, 12.165]]}, "run_times": ["melt and quench of 2 cells with the learned potential PET-MAD, 64 runs (165 atoms): 2,570 to 5,866 s each on 4 vCPUs (AMD EPYC, Intel Xeon).", "r²SCAN relaxation, 127 runs (165 atoms): 171 to 1,228 s each on 16 vCPUs (AMD EPYC, Intel Xeon).", "HSE06 single point, 4 runs (165 atoms): 699 to 2,235 s each on 16 vCPUs (AMD EPYC, Intel Xeon)."]}